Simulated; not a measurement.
{"formula": "Sc3In3TiSe8", "space_group": "R-3m", "property": "electric field gradients and quadrupole couplings", "method": {"name": "r²SCAN+rVV10", "program": "dft", "known_error": "In our tests on 74 crystals, 83 quadrupole couplings of various elements lay typically 10% from the measured ones, and within 25% four times in five, though small ones can be far off."}, "notes": ["The gradients are for atoms at rest. Vzz is the tensor's principal value of largest size. A coupling is the size of eQVzz/h, for the isotope's tabulated quadrupole moment Q (Stone, IAEA, INDC(NDS)-0833, 2021). A site's number counts its element's sites in the structure's order.", "Spin–orbit coupling is left out, which can move the gradients at and beside In. In our tests it moved some heavy elements' by next to nothing, and Bi's in Bi₂Se₃ by over half."], "caution": "Some of these results are doubtful; see the notes after them.", "values": {"sites": {"Sc": {"Vzz_1e21_V_per_m2": -0.58, "asymmetry": 0.09, "isotope": "45Sc", "quadrupole_coupling_size_MHz": 3.06, "highest_NQR_line_MHz": 0.655}, "In": {"Vzz_1e21_V_per_m2": -3.5, "asymmetry": 0.04, "Vzz_axis": "at 40° to its shortest bond (to Se)", "isotope": "115In", "quadrupole_coupling_size_MHz": 65.3, "highest_NQR_line_MHz": 10.9}, "Ti": {"Vzz_1e21_V_per_m2": -1.55, "asymmetry": 0.0, "isotope": "49Ti", "quadrupole_coupling_size_MHz": 9.25, "highest_NQR_line_MHz": 1.98}, "Se1": {"Vzz_1e21_V_per_m2": 5.7, "asymmetry": 0.0}, "Se2": {"Vzz_1e21_V_per_m2": 4.55, "asymmetry": 0.21}}}, "structure": {"cell": {"a": 7.643, "c": 22.529}, "sites": [["Sc", "9d", 0.5, 0, 0.5], ["In", "9e", 0.5, 0, 0], ["Ti", "3b", 0, 0, 0.5], ["Se", "6c", 0, 0, 0.2346], ["Se", "18h", 0.1606, 0.8394, 0.567]], "relaxed_in": "r²SCAN+rVV10", "starting_structure": "a calculated one from the Alexandria database"}, "ground_state": {"method": "r²SCAN+rVV10", "program": "dft", "energy_above_hull_meV_per_atom": 50, "magnetic_order": "none"}, "notes_on_the_results": {"notes": ["Among the atoms of In, Vzz lies along 3 different directions.", "By Löwdin's projections, In's p orbital along the axis of Vzz holds 0.39 electrons, and the two across it 0.33 each on average. These counts move charge from anions to cations, so they compare only between sites with like neighbours, and to about 0.03 electron. In our tests an imbalance of under 0.2 electron followed the gradient poorly.", "At Sc, Ti, Se1 and Se2, a coarser mesh of k-points may change the gradient by up to a quarter, or by 0.04 × 10²¹ V/m² where it is small.", "The remaining notes are on the crystal's structure and ground state.", "The ground state's bands, in r²SCAN+rVV10, touch or overlap only slightly, and that functional can close a real gap."]}, "run_times": {"this_property": ["r²SCAN+rVV10 single point with electric field gradients, 2 runs (15 atoms): 16 s (245 k-points) and 29 s (675 k-points) on 16 vCPUs (AMD EPYC).", "r²SCAN+rVV10 single point (15 atoms, 245 k-points): 25 s on 16 vCPUs (AMD EPYC).", "Together these used 19 vCPU-minutes."]}}